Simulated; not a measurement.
{"formula": "BaAgGa11", "space_group": "C2/m", "property": "optical response and colour of a metal", "method": {"name": "r²SCAN", "program": "dft", "known_error": "In our tests on 21 metals, its reflectance near 633 nm missed the measured one by 4 percentage points in the median, but by 19 to 28 in copper, TiN and AuAl₂, and in an earlier test by 38 in VN."}, "notes": ["The spectrum is that of independent particles, without local fields or spin–orbit coupling. The free electrons' damping isn't calculated, but taken as 0.1 eV. The transitions between bands are smeared by 0.1 eV, and their lifetimes, which would smooth peaks and dips, are left out.", "A reflectance is a flat surface's at normal incidence, and the colour is that of its mirror reflection in daylight. They and ε are means over polarisations. The film is free-standing and has that mean ε, and the sunlight is AM1.5G. The sphere is far smaller than the wavelength, and a value for a range is a mean over photon energy.", "The lowest plasmon is taken as the first energy at which ε₁ rises through zero with an ε₂ under 2, or under 5 if that zero is sharp. The strongest peak of energy loss can lie far higher. Over 8 eV ε₁ often grazes zero, so the plasmon can be many eV wide, and another zero could have counted. Its energy hasn't been tested against measurement."], "values": {"unscreened_plasma_energy_of_free_electrons_eV": 5.93, "least_unscreened_plasma_energy_over_polarisations_eV": 5.17, "polarisation_of_plasmon_and_onset": "in the direction in which the crystal conducts best", "lowest_plasmon_eV": 12.56, "interband_onset_eV": null, "reflectance_percent": {"450 nm": 82, "550 nm": 80, "633 nm": 80, "650 nm": 80}, "permittivity_at_633_nm": {"ε1": -33, "ε2": 34}, "interband_ε2": {"0.5 eV": 152, "0.75 eV": 111, "1 eV": 85, "1.25 eV": 70, "1.5 eV": 56, "2 eV": 32, "3 eV": 11, "5 eV": 2.7}, "plasmonic_quality_−ε1/ε2_at_633_nm": 0.97, "colour_CIELAB": {"L*": 92, "a*": 0, "b*": -1, "C*": 1}, "sunlight_absorbed_by_an_opaque_piece_percent": 19, "daylight_through_a_10_nm_film_percent": 10, "width_of_hyperbolic_range_eV": 0.0, "absorption_of_a_small_sphere_in_water_um2_per_um3": {"400 to 700 nm": 5.9, "700 to 1350 nm": 1.8}, "mean_interband_ε2_from_800_to_2500_nm": 90}, "structure": {"cell": {"a": 5.301, "b": 12.711, "c": 8.118, "beta": 109.39}, "sites": [["Ba", "2a", 0, 0, 0], ["Ag", "2d", 0, 0.5, 0.5], ["Ga", "2c", 0, 0, 0.5], ["Ga", "4e", 0.25, 0.25, 0], ["Ga", "8j", 0.1263, 0.3839, 0.2422], ["Ga", "8j", 0.1864, 0.179, 0.3654]], "relaxed_in": "r²SCAN", "starting_structure": "a calculated one from the Alexandria database"}, "ground_state": {"method": "r²SCAN", "program": "dft", "energy_above_hull_meV_per_atom": 128, "magnetic_order": "none"}, "notes_on_the_results": {"notes": ["The free electrons' plasma energy is 5.93 eV (6.5 nearly perpendicular to the bc plane, 6.1 at 8° from c and 5.2 along b). The plasmon is given for light polarised in the direction in which the crystal conducts best. With the transitions between bands, the lowest plasmon lies at 12.56 eV, where that polarisation's ε₁ rises through zero and ε₂, with the free electrons' part, is 0.28.", "For light polarised in the direction in which the crystal conducts best, the ε₂ of the transitions between bands is already over 1 at 0.3 eV, the lowest energy that is looked at, so no onset is given. A clear window, in which it stays under 1 just above the plasmon, is looked for only where the plasmon lies under 5 eV.", "At 633 nm, depending on the polarisation, the reflectance runs from 77 to 83%, a contrast of 6 points.", "The absorption of a small sphere of it in water has no strong, clear peak between 0.5 and 5 eV, but rises to 78 μm² per μm³ by 5 eV. The sphere's plasmon needs ε₁ near −3.5 and a small ε₂."]}, "run_times": {"this_property": ["r²SCAN single point with independent-particle optics (13 atoms, 300 k-points, 169 bands, k·p interpolation between the k-points): 2.3 min on 16 vCPUs (Intel Xeon)."]}}